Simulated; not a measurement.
{"formula": "ZnNiFe4O8", "space_group": "R3m", "property": "band gap and magnetic moments under pressure", "method": {"name": "r²SCAN+U (U = 2.4 eV on Ni and 2.5 eV on Fe), from cells of slightly less and more volume with the shape and atoms relaxed, at 0 K", "program": "dft", "known_error": "In our tests of r²SCAN on nine mostly stiff crystals without moments, the gap's dE/d ln V was on average 1.0 eV from the measured one and its dE/dP 7 meV per GPa, though a soft crystal's error per GPa can be many times that, and those tests say nothing of a magnet's slopes."}, "notes": ["The remaining notes are on the crystal's structure and ground state.", "In our tests on oxides, the gap in r²SCAN with a U missed measured ones by 0.5 eV on average, and was about as often too wide as too narrow.", "r²SCAN+U can choose the wrong magnetic order, or give one to a crystal that really has none."], "caution": "Some of these results are doubtful; see the notes after them.", "structure": {"cell": {"a": 5.959, "c": 14.468}, "sites": [["Zn", "3a", 0, 0, 0], ["Ni", "3a", 0, 0, 0.3774], ["Fe", "3a", 0, 0, 0.7553], ["Fe", "9b", 0.1647, 0.8353, 0.2118], ["O", "3a", 0, 0, 0.136], ["O", "3a", 0, 0, 0.6224], ["O", "9b", 0.1596, 0.8404, 0.4655], ["O", "9b", 0.1783, 0.8217, 0.9555]], "relaxed_in": "r²SCAN+U (U = 2.4 eV on Ni and 2.5 eV on Fe)", "starting_structure": "a calculated one from the Materials Project"}, "values": {"gap_slope_with_pressure_meV_per_GPa": -9.6, "gap_slope_with_log_volume_eV": 1.83, "least_direct_gap_slope_with_log_volume_eV": -0.22, "log_moment_slope_with_log_volume": 0.08, "hydrostatic_bulk_modulus_GPa": 191}, "ground_state": {"method": "r²SCAN+U", "program": "dft", "energy_above_hull_meV_per_atom": 8, "band_gap_eV": 1.81, "magnetic_order": "ferrimagnetic"}, "notes_on_the_results": {"notes": ["With 2% less and more volume (steps of 0.02 in ln V), and the shape and atoms relaxed, in the same magnetic order, the pressure changes by +3.98 and −3.65 GPa, which is a bulk modulus of 191 GPa. Each 1% of volume changes a by 0.32% and c by 0.36%.", "The r²SCAN+U gap changes by −38 meV when squeezed and by +35 meV when stretched, so dE/d ln V is 1.83 eV and dE/dP is −9.6 meV per GPa.", "The least direct gap changes by +4 meV when squeezed and by −5 meV when stretched, so its dE/d ln V is −0.22 eV and its dE/dP is 1.1 meV per GPa.", "The integral of the spin density's size, which is 1.47 μB per atom, changes by −0.16% when squeezed and by +0.15% when stretched, so d ln m/d ln V is 0.08. The net moment doesn't change.", "A slope of under 1 eV in the volume is within the method's error, so even its sign is unsure."]}, "run_times": {"this_property": ["r²SCAN+U relaxation in a fixed cell, 5 runs (14 atoms, 7×7×7 k-mesh, spin-polarised): from 19 s (1 step) to 34 s (4 steps) on 16 vCPUs (AMD EPYC), summing to 2.2 min.", "r²SCAN+U single point with band energies, 3 runs (14 atoms, 7×7×7 k-mesh, bands at 38 k-points, spin-polarised): 16 to 17 s each on 16 vCPUs (AMD EPYC), summing to 50 s.", "Together these used 49 vCPU-minutes."]}}